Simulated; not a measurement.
{"formula": "HfTiMnIr", "space_group": "F-43m", "property": "orbital make-up of the electronic states", "method": {"name": "r²SCAN, with Löwdin's projections of the states", "program": "our DFT code", "known_error": "In our tests on 61 crystals, our DFT code and VASP agreed within 0.05 eV on a centre and 1 point on a share nine times in ten, but another choice of orbitals often changes a share by 10 to 60% of itself, and typically moves a centre by 0.1 eV, or by 0.3 for an early metal's d and 0.7 for a metal's p."}, "notes": ["Our DFT code projects the states on free atoms' orbitals, made orthogonal by Löwdin's method, and our own script averages over energy, so counts and shares are approximate.", "A shell's centre is the mean energy of the middle 80% of its filled states, over all its element's atoms, and its marks are the means around their 10% and 90% points. Its count includes its share of the bonds, so a formally empty shell has one too.", "Energies are from the Fermi level, and states are counted down to −12 eV, or −17 for Hf 5d and Ti 3d. A shell may have gaps between its marks, so its centre is a mean and needn't be a level. Weight in a distant band can pull a mark far out, and the centre too.", "Densities of states are of both spins, and are converged to about 5%, except beside narrow peaks and in dips. Those at the Fermi level are averaged over about 0.1 eV, so beside a steep edge they take in its tail.", "The rest of the states lies in shells that aren't named, such as most elements' outer s, or in no orbital, as between the atoms. Most metals' empty p shells aren't projected on, so their neighbours' counts and shares take in part of that weight.", "These states are calculated without spin–orbit coupling, which would split Hf 5d and Ir 5d."], "values": {"filled_shells": {"Hf 5d": {"electrons_per_atom": 3.1, "centre_eV": -3.15, "lower_mark_eV": -5.2, "upper_mark_eV": -1.3}, "Ti 3d": {"electrons_per_atom": 2.8, "centre_eV": -2.54, "lower_mark_eV": -4.8, "upper_mark_eV": -1.0}, "Mn 3d": {"electrons_per_atom": 6.0, "centre_eV": -1.49, "lower_mark_eV": -3.3, "upper_mark_eV": -0.9}, "Ir 5d": {"electrons_per_atom": 7.9, "centre_eV": -4.08, "lower_mark_eV": -5.0, "upper_mark_eV": -2.4}}, "states_at_the_fermi_level_per_eV_per_atom": 0.17, "mean_states_per_eV_per_atom_in_ranges_from_the_fermi_level": {"−1.5 to 0 eV": 0.98, "−0.3 to 0 eV": 0.1, "0 to 0.3 eV": 0.25, "0 to 1.5 eV": 1.29}, "shares_at_the_fermi_level_percent": {"Ti 3d": 24, "Mn 3d": 23, "Hf 5d": 18, "Ir 5d": 7, "the rest": 28}, "states_at_the_fermi_level_per_eV_per_atom_of_its_element": {"Hf 5d": 0.13, "Ti 3d": 0.17, "Mn 3d": 0.16, "Ir 5d": 0.046}}, "structure": {"cell": {"a": 6.248}, "sites": [["Hf", "4a", 0, 0, 0], ["Ti", "4b", 0.5, 0.5, 0.5], ["Mn", "4c", 0.25, 0.25, 0.25], ["Ir", "4d", 0.75, 0.75, 0.75]], "relaxed_in": "r²SCAN", "starting_structure": "a calculated one from the Alexandria database"}, "ground_state": {"method": "r²SCAN", "program": "our DFT code", "energy_above_hull_meV_per_atom": 54, "magnetic_order": "none"}, "notes_on_the_results": {"notes": ["Within 1.5 eV of the Fermi level the density of states, per eV and atom and averaged over about 0.1 eV, is highest (2.72) at the lower end of that range. Within 1.5 eV of the Fermi level it is lowest (0.089) at −0.15 eV."]}, "run_times": {"this_property": ["Our DFT code, r²SCAN single point with density of states (4 atoms, 10×10×10 k-mesh, 18×18×18 k-mesh for the density of states): 25 s on 4 vCPUs (AMD EPYC)."]}}